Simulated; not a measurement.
{"formula": "Ga8BiAs7", "space_group": "F-43m", "property": "surface energy and band edges", "of": {"face": "(1 1 1)", "terminations": ["half a plane of Ga, with Ga at 0.12 Å beneath it as cut", "half a plane of Ga, with BiAs3 at 2.49 Å beneath it as cut"]}, "method": {"name": "r²SCAN on a slab", "program": "dft"}, "notes": ["The cut leaves half of one plane on each side, and a face that ends in a whole plane can have very different values.", "The cut breaks 10.5 Ga–As (2.48 to 2.49 Å) and 1.7 Ga–Bi (2.61 Å) bonds per nm², for the two new faces together.", "The slab's two sides differ, so its energy and stress are their means, and any pair of numbers is in the order of the terminations.", "The slab is bare and stoichiometric. A learned potential (PET-OMat) chose its cut.", "The values leave out spin–orbit coupling.", "The remaining notes are on the crystal's structure and ground state.", "Without spin–orbit coupling, the gap in r²SCAN of a compound of Pb, Bi or Po can be far wider than the real one, as it is in PbTe and Bi₂Te₃.", "With spin–orbit coupling a gap in r²SCAN is usually too narrow, so it needn't be nearer the real one than the gap without."], "caution": "Some of these results are doubtful; see the notes after them.", "structure": {"cell": {"a": 11.507}, "sites": [["Ga", "16e", 0.1312, 0.1312, 0.1312], ["Ga", "16e", 0.6246, 0.6246, 0.6246], ["Bi", "4a", 0, 0, 0], ["As", "4b", 0.5, 0.5, 0.5], ["As", "24g", 0.0001, 0.25, 0.25]], "relaxed_in": "r²SCAN", "starting_structure": "an ordered model of a disordered alloy, made by putting other elements into a structure from the Materials Project or the Crystallography Open Database and relaxing it with the learned potential PET-OMat", "slab": {"atoms": 96, "thickness_A": 19.9, "surface_cell": {"a": 8.14, "b": 14.09, "gamma": 90.0}}}, "values": {"mean_surface_energy_J_per_m2": null, "ionisation_energy_eV": null, "electron_affinity_eV": null}, "ground_state": {"method": "r²SCAN", "program": "dft", "energy_above_hull_meV_per_atom": 37, "magnetic_order": "none"}, "notes_on_the_results": {"notes": ["As cut, the slab seems to have an electric field inside, from a polar cut or from charge that passes between its sides, and it wasn't relaxed. Another termination of this face needn't have one. Such a field tilts a slab's levels, and makes its energy depend on its thickness. So its figures are unreliable, and none is given as a value."], "on_the_method": {"known_error": "None applies, since it gives no value."}}, "run_times": {"this_property": ["The learned potential PET-OMat, first guess at the structure, which DFT may not use (16 atoms): 13 s on 4 vCPUs (AMD EPYC).", "The learned potential PET-OMat, screening and relaxations of candidate slabs, 5 runs (at most 128 atoms): from 93 s (1 face) to 4.1 min (7 faces) on 16 vCPUs (AMD EPYC), summing to 12 min.", "r²SCAN single point, 35 runs: from 17 s (48 atoms, 4 k-points, cell with vacuum) to 8.8 min (96 atoms, 28 k-points, cell with vacuum) on 16 vCPUs (AMD EPYC), summing to 95 min.", "r²SCAN single point, 4 runs: from 47 s (16 atoms, 108 k-points) to 86 s (32 atoms, 40 k-points) on 4 vCPUs (AMD EPYC), summing to 4.0 min.", "r²SCAN single point, 3 runs (160 atoms, cell with vacuum): from 13 min (16 k-points) to 21 min (20 k-points) on 32 vCPUs (Intel Xeon), summing to 47 min.", "r²SCAN relaxation in a fixed cell, 6 runs (cell with vacuum): from 51 s (48 atoms, 6 k-points, 4 steps) to 9.3 min (160 atoms, 4 k-points, 9 steps) on 16 vCPUs (AMD EPYC), summing to 23 min.", "r²SCAN relaxation in a fixed cell (160 atoms, 12 k-points, cell with vacuum, 2 steps): 8.2 min on 32 vCPUs (AMD EPYC).", "r²SCAN single point with band energies, 2 runs (cell with vacuum): 3.1 min (80 atoms, 12 k-points, bands at 14 k-points) and 6.9 min (96 atoms, 8 k-points, bands at 17 k-points) on 16 vCPUs (AMD EPYC).", "r²SCAN single point with band energies (16 atoms, 4×4×4 k-mesh, bands at 1 k-point): 13 s on 4 vCPUs (AMD EPYC).", "r²SCAN single point with band energies (160 atoms, 20 k-points, bands at 14 k-points, cell with vacuum): 26 min on 32 vCPUs (Intel Xeon).", "HSE06 single point (16 atoms, 4×4×4 k-mesh): 36 s on 16 vCPUs (AMD EPYC).", "HSE06 single point with band energies (16 atoms, 4×4×4 k-mesh, bands at 2 k-points): 73 s on 16 vCPUs (AMD EPYC).", "HSE06 single point, 2 runs (cell with vacuum): 44 min (48 atoms, 4 k-points) and 89 min (64 atoms, 2 k-points) on 16 vCPUs (AMD EPYC).", "Together these used 117 vCPU-hours.", "These runs were for 10 cuts of its faces together."]}}